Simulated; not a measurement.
{"formula": "Pb2MgFeO6", "space_group": "R3", "property": "band gap", "method": {"name": "HSE06, without phonons or spin–orbit coupling", "program": "dft", "known_error": "In our tests on 44 magnetic insulators of 3d metals, HSE06 missed the measured gap, mostly an edge of absorption, by 0.7 eV on average, and was usually too wide."}, "notes": ["Whether the gap is direct is judged in the zone of the magnetic cell, which is twice as large as the crystal's primitive cell and folds its bands.", "Spin–orbit coupling, which is left out, may narrow or close this gap.", "In our tests on 186 insulators with lead, it took 0.3 eV off the gap in the median, and up to 1.4.", "HSE06 can hold up moments and open a false gap in a compound that is really a metal, as many with one d electron or a mixed valence are.", "HSE06 with spin–orbit coupling isn't set up here for magnets.", "The remaining notes are on the crystal's structure and ground state.", "r²SCAN+U can choose the wrong magnetic order, or give one to a crystal that really has none."], "caution": "The crystal's structure or ground state is in some doubt; see the notes after the results.", "structure": {"cell": {"a": 5.456, "c": 14.334}, "sites": [["Pb", "3a", 0, 0, 0], ["Pb", "3a", 0, 0, 0.4912], ["Mg", "3a", 0, 0, 0.2158], ["Fe", "3a", 0, 0, 0.7128], ["O", "9b", 0.0486, 0.3572, 0.2833], ["O", "9b", 0.0734, 0.7269, 0.7793]], "relaxed_in": "r²SCAN+U (U = 2.5 eV on Fe)", "starting_structure": "a calculated one from the Alexandria database"}, "values": {"band_gap_eV": 0.45, "gap_type": "indirect", "least_direct_gap_eV": 0.81, "band_gap_with_spin_orbit_eV": null, "sizes_of_the_largest_moments_within_atomic_spheres_μB": {"Fe": 3.98, "Pb": 0.13, "O": 0.12}}, "ground_state": {"method": "r²SCAN+U", "program": "dft", "energy_above_hull_meV_per_atom": 73, "band_gap_eV": 0.0, "band_gap_with_spin_orbit_eV": 0.0, "magnetic_order": "antiferromagnetic"}, "notes_on_the_results": {"notes": ["The remaining notes are on the crystal's structure and ground state.", "The crystal comes out as a metal with its U, which suits insulators: a U favours moments, and an order of charges or orbitals that would open a gap can be missed."]}, "run_times": {"this_property": ["HSE06 single point with band energies, 3 runs (20 atoms, 64 k-points, bands at 3 k-points, spin-polarised): 68 s to 4.5 min each on 16 vCPUs, summing to 7.9 min.", "PBEsol+U single point, 2 runs (20 atoms, 16 k-points, spin-polarised): 8 to 9 s each on 4 vCPUs (Intel Xeon).", "PBEsol+U search for the lowest filling of the orbitals (20 atoms, 16 k-points, spin-polarised, light settings): 19 s on 4 vCPUs (Intel Xeon).", "Together these used 2.1 vCPU-hours."]}}